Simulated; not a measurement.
{"formula": "YNi4As2", "space_group": "P4_2/mnm", "property": "electron–phonon coupling and superconductivity", "method": {"name": "Harmonic phonons and their coupling to the electrons by linear response in r²SCAN, without spin–orbit coupling, and then the isotropic Eliashberg equations, with an assumed μ* of 0.13, the conventional value (arXiv:cond-mat/9604124), which we take at the phonons' root mean square energy", "program": "dft", "known_error": "In our tests on 39 superconductors it gave 0.3 to 5.5 times the measured transition temperature, and typically 1.3 times, on 20 its λ was typically 1.5 times the value inferred from experiment, and a few metals that hardly superconduct, or don't, got transitions of up to 12 K."}, "notes": ["The mesh of phonons stands for a supercell 13 Å wide. The electrons' smearing of 0.4 eV, with which the phonons were calculated, can hide a weak charge-density wave. For the sums over the Fermi surface, the phonons and their coupling were interpolated onto a much denser mesh.", "A transition temperature of zero means that none was found down to 0.1 K."], "caution": "Some of these results are doubtful; see the notes after them.", "structure": {"cell": {"a": 7.217, "c": 3.729}, "sites": [["Y", "2a", 0, 0, 0], ["Ni", "8i", 0.1539, 0.5872, 0], ["As", "4f", 0.2812, 0.2812, 0]], "relaxed_in": "r²SCAN", "starting_structure": "a calculated one from the Materials Project"}, "values": {"electron_phonon_coupling_lambda": 0.26, "lambda_by_the_element_that_moves": {"Y": 0.04, "Ni": 0.16, "As": 0.07}, "three_lowest_branches_share_of_lambda_percent": 12, "most_strongly_coupled_share_of_the_zone_that_gives_half_of_lambda_percent": 45, "superconducting_temperature_K": 0.0, "superconducting_temperature_at_other_mu_star_K": {"0.10": 0, "0.16": 0}, "superconducting_temperature_anisotropic_K": 0.0, "sommerfeld_coefficient_with_phonon_enhancement_mJ_per_K2_per_mol_of_formula_units": 14, "states_of_both_spins_at_fermi_level_per_eV_per_atom": 0.65, "plasma_energy_eV": 2.8, "root_mean_square_fermi_speed_1e6_m_per_s": 0.25, "coupling_weighted_logarithmic_mean_phonon_energy_meV": 17, "coupling_weighted_root_mean_square_phonon_energy_meV": 20, "lambda_times_mean_square_phonon_energy_meV2": 100, "phonon_energy_below_which_half_of_lambda_lies_meV": 18, "highest_phonon_energy_meV": 35}, "ground_state": {"method": "r²SCAN", "program": "dft", "energy_above_hull_meV_per_atom": 9, "magnetic_order": "none"}, "notes_on_the_results": {"notes": ["The density of states is averaged over much less than 0.1 eV, and a mean over that range differs from it.", "With an eighth of the points on the mesh for the Fermi surface, λ comes out within 1%. The density of states on the mesh for the Fermi surface is 4% above the converged one, so λ is probably about as much too high. The figure that is given for the states at the Fermi level is the converged one, and not the mesh's. The phonons' own mesh wasn't refined. At q = (0.5, 0, 0) and q = (0.5, 0, 0.5) in the reciprocal axes of the cell that is given, where a distortion would double the primitive cell, the phonons are merely interpolated, so an instability there could be missed."]}, "run_times": {"this_property": ["r²SCAN single point, 2 runs (14 atoms): 9 s (48 k-points) and 34 s (448 k-points) on 4 vCPUs (AMD EPYC).", "r²SCAN relaxation (14 atoms, 192 k-points, 2 steps): 8 s on 16 vCPUs (AMD EPYC).", "r²SCAN DFPT electron–phonon coupling with its ground state, Boltzmann resistivity and Eliashberg equations (14 atoms, 216 k-points, 8-point q-mesh, 4,096-point fine k- and q-mesh): 61 min on 60 vCPUs (Intel Xeon).", "Together these used 61 vCPU-hours."]}}